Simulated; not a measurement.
{"formula": "RbMgF3", "space_group": "P6_3/mmc", "property": "point defect", "of": {"defect": "S on F's site", "site": ["F", "12k", 0.1659, 0.3318, 0.5797]}, "method": {"name": "HSE06 supercell at one k-point, with the atoms held where r²SCAN left them after a search in PBEsol, and corrected for its size", "program": "VASP 6.6.1, with our DFT code for the band gap and the permittivities, and pydefect 0.10.1 for the correction"}, "notes": ["The remaining notes are on the crystal's structure and ground state.", "The gap of a halide in r²SCAN is typically 25 to 35% too narrow, by our tests."], "caution": "Some of these results are doubtful; see the notes after them.", "structure": {"cell": {"a": 5.827, "c": 14.191}, "sites": [["Rb", "2b", 0, 0, 0.25], ["Rb", "4f", "1/3", "2/3", 0.0977], ["Mg", "2a", 0, 0, 0], ["Mg", "4f", "1/3", "2/3", 0.6528], ["F", "6h", 0.5202, 0.0404, 0.25], ["F", "12k", 0.1659, 0.3318, 0.5797]], "relaxed_in": "r²SCAN", "starting_structure": "a calculated one from the Materials Project"}, "values": {"host_band_gap_eV": 9.3, "stable_charges": [3, 2, 1, 0, -1], "further_charges_may_be_stable": true, "transition_levels": [{"charges": "+3/+2", "above_valence_band_eV": 1.25, "below_conduction_band_eV": 8.05}, {"charges": "+2/+1", "above_valence_band_eV": 1.76, "below_conduction_band_eV": 7.54}, {"charges": "+1/0", "above_valence_band_eV": 3.04, "below_conduction_band_eV": 6.25}, {"charges": "0/-1", "above_valence_band_eV": 5.16, "below_conduction_band_eV": 4.14}]}, "ground_state": {"method": "r²SCAN", "program": "our DFT code", "energy_above_hull_meV_per_atom": 0, "magnetic_order": "none"}, "notes_on_the_results": {"notes": ["Charges from +3 to −1 were calculated, in a supercell of 90 atoms whose images lie 10.1 Å apart. There, at one mean-value k-point, away from Γ, VASP relaxed 19 defect structures with PBEsol, and then, with r²SCAN, the best at each charge that the defect held. A relaxation stops, often at its first step in the second functional, once it is predicted to gain under 4 meV more in the first or 8 meV in the second, and that gain is counted. One that runs out of steps may have up to 50 meV left. The size correction (after Kumagai and Oba) uses a static permittivity of 5.6 to 6.0 by axis. Of two sites it is on the one that is lowest at a charge of −1, by 0.12 eV in PBEsol. Its other charges were started only there, and on another site its levels may differ.", "VASP then ran HSE06 on five of the defect's structures and on the perfect cell, with the atoms held. Those are the states that were stable in r²SCAN or might become so, and the hybrid hasn't tested any other charge. The valence-band top is the perfect cell's highest level, moved by r²SCAN's step from its k-point to the true top, and the gap of 9.3 eV is HSE06's by our DFT code.", "As the Fermi level rises through the gap, the defect's charge goes from +3 to +2, then +1, then 0, then −1. (+3/+2) lies 1.25 eV above the valence-band top and 8.05 eV below the conduction-band bottom. (+2/+1) lies 1.76 eV above the valence-band top and 7.54 eV below the conduction-band bottom. (+1/0) lies 3.04 eV above the valence-band top and 6.25 eV below the conduction-band bottom. (0/−1) lies 5.16 eV above the valence-band top and 4.14 eV below the conduction-band bottom.", "Counting from the valence-band top, the study from r²SCAN's energies, in the same gap, has (+3/+2) at 0.95 eV; (+2/+1) at 1.83 eV; (+1/0) at 2.84 eV; (0/−1) at 5.23 eV.", "At a charge of −1, it has 2 Mg at 2.25 Å and 4 Rb at 2.99 to 3.04 Å, where F had 2 Mg at 1.98 to 2.02 Å and 4 Rb at 2.92 to 3.03 Å. At a charge of 0, with one unpaired electron and 82% of the atoms' spin on one S, it has 2 Mg at 2.33 Å and 4 Rb at 3.03 to 3.12 Å, where F had 2 Mg at 1.98 to 2.02 Å and 4 Rb at 2.92 to 3.03 Å. At a charge of +1, it has 1 F at 1.77 Å, where F had 2 Mg at 1.98 to 2.02 Å (of which 2 Mg are now 2.33 to 2.40 Å away), and one F atom has moved 1.1 Å towards the defect's site. At a charge of +2, with one unpaired electron and 77% of the atoms' spin on one S, it has 2 F at 1.76 to 2.03 Å, where F had 2 Mg at 1.98 to 2.02 Å (of which 2 Mg are now 2.36 to 2.52 Å away), and lies 0.3 Å off the site, and one F atom has moved 1.5 Å towards the defect's site. At a charge of +3, it has 3 F at 1.61 to 1.91 Å, where F had 2 Mg at 1.98 to 2.02 Å (of which 2 Mg are now 2.36 to 2.60 Å away), and lies 0.4 Å off the site, and 2 F atoms have moved 1.3 to 1.4 Å towards the defect's site.", "No charge more positive than +3 was calculated, though it may reach one, so a level may be missing. Only the nearest neighbours are listed, so longer bonds may be left out.", "In r²SCAN another spin lay about as low at a charge of +1. The hybrid wasn't run with that spin, so such a charge may be more stable than it seems here.", "In the study in r²SCAN, the last hole at a charge of +3 and +2 is bound hardly more deeply, if at all, than one that traps itself in the perfect crystal, which gains 1.78 eV with its self-interaction avoided. So it may belong or pass to the host, and those charges may not be stable. HSE06 often makes so wide a gap too narrow, by a few tenths of an eV or, in the widest, by over 2 eV, so levels may lie further from one edge or both than is given, and one just inside the true gap may be missed.", "Another form of this crystal is 4 meV per atom lower, so this one may be unstable to a distortion that this supercell can't hold."], "on_the_method": {"known_error": "Only two deep acceptors' levels were checked, which were 0.06 and 0.13 eV deeper than measured."}}, "run_times": {"this_property": ["Our DFT code, r²SCAN single point (30 atoms, 32 k-points): 17 s on 4 vCPUs (AMD EPYC).", "Our DFT code, HSE06 single point (30 atoms, 32 k-points): 97 s on 16 vCPUs (AMD EPYC).", "Our DFT code, r²SCAN single point with band energies (30 atoms, 50 k-points, bands at 4 k-points): 20 s on 4 vCPUs (AMD EPYC).", "Our DFT code, r²SCAN DFPT Γ-point phonons, permittivity and Born charges with their ground state (30 atoms, 32 k-points, further k-points of its own for the field's response): 47 s on 16 vCPUs (AMD EPYC).", "pydefect, finite-size charge corrections, 25 runs: 2 to 4 s each on 4 vCPUs, summing to 69 s.", "Its runs, timed or not, include those on the perfect crystal, and the semilocal search for the defect's structures."]}}